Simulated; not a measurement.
{"formula": "K2USb2Se6", "space_group": "C2/m", "property": "band gap", "method": {"name": "HSE06, without phonons or spin–orbit coupling", "program": "dft", "known_error": "We have no test on such magnets, and in our tests on four magnetic dioxides of actinides HSE06 missed the measured gap by 0.3 eV on average."}, "notes": ["Whether the gap is direct is judged in the zone of the magnetic cell, which is twice as large as the crystal's primitive cell and folds its bands.", "Spin–orbit coupling, which is left out, splits a partly filled f shell, and may change this gap markedly.", "The remaining notes are on the crystal's structure and ground state.", "A partly filled 5f shell has several states in r²SCAN, and a calculation can end in one that is up to 0.1 eV per atom above the lowest, with another gap and another ranking of the magnetic orders.", "The ground state's moments on uranium are the spins alone, without the orbital moments that spin–orbit coupling brings. The real moments on uranium, and their order, may be quite different, or they may vanish.", "r²SCAN puts the filled 5f levels of uranium too high and the empty ones too low, so the real gap may be much wider than r²SCAN's.", "r²SCAN+rVV10 can choose the wrong magnetic order, or give one to a crystal that really has none."], "caution": "The crystal's structure or ground state is in some doubt; see the notes after the results.", "structure": {"cell": {"a": 7.205, "b": 12.511, "c": 8.058, "beta": 107.92}, "sites": [["K", "4g", 0, 0.1682, 0], ["U", "2c", 0, 0, 0.5], ["Sb", "4h", 0, 0.3299, 0.5], ["Se", "4i", 0.2564, 0, 0.2966], ["Se", "8j", 0.2354, 0.1661, 0.705]], "relaxed_in": "r²SCAN+rVV10", "starting_structure": "a calculated one from the Alexandria database"}, "values": {"band_gap_eV": 1.94, "gap_type": "indirect", "least_direct_gap_eV": 1.99, "band_gap_with_spin_orbit_eV": null}, "ground_state": {"method": "r²SCAN+rVV10", "program": "dft", "energy_above_hull_meV_per_atom": 10, "band_gap_eV": 0.72, "band_gap_with_spin_orbit_eV": 0.62, "magnetic_order": "antiferromagnetic"}, "notes_on_the_results": {"notes": ["HSE06 with spin–orbit coupling isn't set up here for magnets. The change that the coupling makes in r²SCAN+rVV10 would leave a gap of 1.84 eV, but what it does to this partly filled shell there needn't hold in HSE06.", "The remaining notes are on the crystal's structure and ground state.", "The spins lie 7.2 Å or more apart and hardly couple, so they would be paramagnetic at all but the lowest temperatures.", "In its magnetic order, a distortion shifts atoms by up to 0.02 Å, which is averaged out in the structure that is given.", "The ground state's band edges weren't searched for again with spin–orbit coupling, so its gap with that may be too wide."]}, "run_times": {"this_property": ["HSE06 single point with band energies, 2 runs (22 atoms, 12 k-points, bands at 7 k-points, spin-polarised): 31 to 54 min each on 32 vCPUs (Intel Xeon).", "PBEsol+U single point, 2 runs (22 atoms, 4 k-points, spin-polarised): 26 s to 8.2 min each on 4 vCPUs (Intel Xeon).", "PBEsol+U search for the lowest filling of the orbitals (22 atoms, 4 k-points, spin-polarised, light settings): 10 min on 4 vCPUs (Intel Xeon).", "Together these used 47 vCPU-hours."]}}